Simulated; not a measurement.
{"formula": "GeNbTe4", "space_group": "Cmc2_1", "property": "relaxed structure and formation energy", "method": {"name": "r²SCAN+rVV10", "program": "dft", "known_error": "On layered crystals in our tests, it missed measured formation enthalpies by 0.08 eV per atom and volumes by 1.9% on average. Its competing phases and elements may have used any of our builds. Put on one zero, their energies agreed within 0.13 meV per atom in nine of ten, but about one magnetic run in fifty ended in another state."}, "notes": ["DFT took every step of the relaxation. No distortion of lower symmetry was looked for, except any that an order of spins or orbitals brings, so the crystal may be unstable against one.", "The values with spin–orbit coupling rest on a further run, with no atom moved. All the others leave it out.", "The hull is built from a list of measured and predicted phases of these elements, in the same method. Most of those were relaxed by a learned potential and then loosely by DFT, which in a few left the potential's cell as it was.", "In our tests the cohesive energies of 22 transition metals missed by 0.4 eV per atom on average, and a compound carries its elements' errors in proportion.", "The states at the Fermi level are averaged over about 0.1 eV.", "A label such as Te1 counts that element's sites, in the structure's order.", "The formation energy is relative to diamond Ge, bcc Nb and trigonal Te.", "Our list of phases has no other structure of this formula, so none was compared."], "values": {"formation_energy_eV_per_atom": -0.282, "energy_above_hull_meV_per_atom": 57, "cohesive_energy_eV_per_atom": 3.76, "band_gap_eV": 0.0, "states_at_fermi_level_per_eV_per_atom": 0.51, "unenhanced_sommerfeld_coefficient_mJ_per_K2_per_mol_of_atoms": 1.21, "density_g_per_cm3": 6.64, "volume_Å3_per_atom": 28.16, "magnetic_order": "none", "formation_energy_with_spin_orbit_eV_per_atom": -0.278, "band_gap_with_spin_orbit_eV": 0.0, "states_at_fermi_level_with_spin_orbit_per_eV_per_atom": 0.5, "dimensions_of_bonding": 2, "is_polar": true, "nearest_neighbours_Å": {"Ge–Te": 2.68, "Ge–Nb": 2.77, "Nb–Te": 2.85}, "neighbours": {"Ge": "7 Te (3 at 2.68 to 2.69 and 4 at 3.17 to 3.43 Å) and 1 Nb at 2.77 Å", "Nb": "1 Ge at 2.77 Å and 7 Te at 2.85 to 3.02 Å", "Te1": "2 Nb at 2.85 Å and 1 Te at 2.97 Å", "Te2": "2 Nb at 2.87 Å, 1 Te at 2.97 Å and 2 Ge at 3.17 Å", "Te3": "3 Ge (1 at 2.69 and 2 at 3.43 Å) and 2 Nb at 2.91 Å", "Te4": "2 Ge at 2.68 Å (91° apart) and 1 Nb at 3.02 Å"}, "shortest_distances_of_other_pairs_Å": {"Ge–Ge": 3.83, "Nb–Nb": 3.83}, "lowest_mixture_of_other_formulas": [{"formula": "NbTe4", "space_group": "P4/ncc", "share_of_atoms": 0.5, "formation_energy_eV_per_atom": -0.385, "structure_is_from": "the Materials Project"}, {"formula": "GeTe", "space_group": "R-3m", "share_of_atoms": 0.267, "formation_energy_eV_per_atom": -0.069, "structure_is_from": "Alexandria"}, {"formula": "GeNb2Te4", "space_group": "P2_1/c", "share_of_atoms": 0.233, "formation_energy_eV_per_atom": -0.55, "structure_is_from": "the Materials Project"}], "energy_above_that_mixture_meV_per_atom": 57, "lower_form_from_a_second_start": {"space_group": "Cmc2_1", "cell": {"a": 3.914, "b": 16.201, "c": 10.878}, "sites": [["Ge", "4a", 0, 0.2321, 0], ["Nb", "4a", 0, 0.3451, 0.1878], ["Te", "4a", 0, 0.0209, 0.7191], ["Te", "4a", 0, 0.1025, 0.5031], ["Te", "4a", 0, 0.2768, 0.762], ["Te", "4a", 0, 0.3763, 0.4592]]}}, "structure": {"cell": {"a": 3.833, "b": 16.19, "c": 10.888}, "sites": [["Ge", "4a", 0, 0.2322, 0], ["Nb", "4a", 0, 0.3504, 0.1838], ["Te", "4a", 0, 0.0238, 0.7353], ["Te", "4a", 0, 0.1121, 0.4961], ["Te", "4a", 0, 0.2745, 0.7614], ["Te", "4a", 0, 0.3802, 0.4574]], "relaxed_in": "r²SCAN+rVV10", "before_relaxation": {"source": "a calculated one from the Alexandria database", "space_group": "Cmc2_1", "cell": {"a": 3.817, "b": 17.605, "c": 10.981}, "sites": [["Ge", "4a", 0, 0.2393, 0], ["Nb", "4a", 0, 0.3468, 0.1869], ["Te", "4a", 0, 0.0402, 0.753], ["Te", "4a", 0, 0.1179, 0.4995], ["Te", "4a", 0, 0.2716, 0.7571], ["Te", "4a", 0, 0.3701, 0.4579]]}}, "notes_on_the_results": {"notes": ["Through its 7 Te, Ge shares faces with 2 Ge and 1 Nb, edges with 4 Nb, and corners with 4 Ge. Through its 7 Te, Nb shares faces with 1 Ge and 2 Nb, and edges with 4 Ge.", "The strongest bonds, judged by their lengths, form layers, and the shortest contact between those is Te–Te at 3.59 Å.", "Started from a learned potential's guess instead, DFT relaxes the crystal into another form, with space group Cmc2_1 and 28.74 Å³ per atom, which is 5 meV per atom lower. That form is antiferromagnetic, with moments of up to 0.66 μB within atomic spheres.", "Neighbours in that form: Ge has 7 Te (3 at 2.67 to 2.69 and 4 at 3.32 to 3.46 Å) and 1 Nb at 2.74 Å. Nb has 1 Ge at 2.74 Å and 7 Te at 2.90 to 3.00 Å. Te1 has 1 Te at 2.70 Å and 2 Nb at 2.94 Å. Te2 has 1 Te at 2.70 Å, 2 Nb at 2.93 Å and 2 Ge at 3.32 Å. Te3 has 3 Ge (1 at 2.69 and 2 at 3.46 Å) and 2 Nb at 2.90 Å. Te4 has 2 Ge at 2.67 Å (94° apart) and 1 Nb at 3.00 Å. The shortest Ge–Ge distance is 3.91 Å and Nb–Nb 3.91 Å.", "In that form the strongest bonds, judged by their lengths, form layers, and the shortest contact between those is Te–Te at 3.68 Å.", "The other values and the later notes are of the crystal, and not of that form.", "No lower state came from starting with parallel or opposed spins."]}, "run_times": {"relaxation_and_ground_state": ["The learned potential PET-MAD, first guess at the structure, which DFT may not use (12 atoms): 10 s on 4 vCPUs (Intel Xeon).", "r²SCAN+rVV10 single point, 5 runs (12 atoms): from 24 s (120 k-points, light settings) to 40 s (144 k-points, light settings) on 4 vCPUs (Intel Xeon), summing to 2.6 min.", "r²SCAN+rVV10 single point, 20 runs (spin-polarised, light settings): from 9 s (12 atoms, 120 k-points) to 87 s (24 atoms, 90 k-points) on 16 vCPUs, summing to 11 min.", "r²SCAN+rVV10 relaxation, 9 runs: from 22 s (12 atoms, 81 k-points, 9 steps) to 68 s (24 atoms, 60 k-points, spin-polarised, 2 steps) on 16 vCPUs, summing to 6.3 min.", "r²SCAN+rVV10 single point with band energies (12 atoms, 144 k-points, bands at 133 k-points): 25 s on 16 vCPUs (Intel Xeon).", "r²SCAN+rVV10 single point with density of states (12 atoms, 81 k-points, 648-point k-mesh for the density of states): 17 s on 16 vCPUs (AMD EPYC).", "r²SCAN+rVV10+SOC single point with density of states (12 atoms, 81 k-points, 648-point k-mesh for the density of states): 3.2 min on 16 vCPUs (Intel Xeon).", "Together these used 5.9 vCPU-hours."]}}